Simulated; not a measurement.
{"formula": "SrIn2F6", "space_group": "C2/c", "property": "band gap", "method": {"name": "HSE06, without phonons or spin–orbit coupling, but for the values that name the coupling", "program": "dft", "known_error": "In our tests on 31 oxides and halides of Zn, Cd, Ga, In, Ge, Sn or Sb, HSE06's gap was nearly always narrower than the measured one, by 0.55 eV on average."}, "notes": ["HSE06's band edges were sought on its k-mesh, at points where the ground state's bands lie at or near their edges, and where its own levels pointed to a narrower gap. So a place that symmetry doesn't fix is usually taken from those bands, and is only rough.", "Coordinates of k are in the reciprocal axes of the conventional cell."], "structure": {"cell": {"a": 9.322, "b": 11.193, "c": 7.443, "beta": 109.47}, "sites": [["Sr", "4e", 0, 0.0627, 0.25], ["In", "8f", 0.1557, 0.4047, 0.3072], ["F", "8f", 0.1081, 0.0881, 0.595], ["F", "8f", 0.1841, 0.2214, 0.2917], ["F", "8f", 0.2118, 0.4879, 0.0733]], "relaxed_in": "r²SCAN", "starting_structure": "a calculated one from the Alexandria database"}, "values": {"band_gap_eV": 3.85, "gap_type": "indirect", "valence_top_at": "Γ", "conduction_bottom_at": "near k = (0.65, 0, 0)", "least_direct_gap_eV": 3.9, "least_direct_gap_at": "near k = (0.62, 0.03, −0.02)", "band_gap_with_spin_orbit_eV": 3.85}, "ground_state": {"method": "r²SCAN", "program": "dft", "energy_above_hull_meV_per_atom": 91, "band_gap_eV": 3.18, "magnetic_order": "none"}, "notes_on_the_results": {"notes": ["Spin–orbit coupling doesn't change the gap in r²SCAN on this structure, and so is taken not to change HSE06's."]}, "run_times": {"this_property": ["HSE06 single point with band energies (18 atoms, 18 k-points, bands at 6 k-points): 24 s on 16 vCPUs (AMD EPYC).", "r²SCAN+SOC single point with band energies (18 atoms, 24 k-points, with a search for the band edges over many further k-points): 19 s on 16 vCPUs (AMD EPYC).", "Together these used 11 vCPU-minutes.", "Of these, the runs added for a study of the band edges with spin–orbit coupling (methods run: r²SCAN+SOC) used 5.1 vCPU-minutes.", "A calculation may also rest on runs that weren't added for it."]}}